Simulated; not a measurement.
{"material": "AlN with Ca on 4.17% of the cation sites and Sn on 4.17% of the cation sites, stress-free", "wanted": "its permittivity, stiffness and piezoelectric constants", "series": ["AlN with 2 Ca on cation sites and 2 X on cation sites, in a cell of 48 formula units, stress-free: the element X changes", "AlN with 2 X on cation sites and 2 Sn on cation sites, in a cell of 48 formula units, stress-free: the element X changes", "AlN with n Ca on cation sites and n Sn on cation sites, in a cell of 48 formula units, stress-free: the number n changes"], "method": "Plane-wave PAW DFT in our DFT code, at 0 K, in a neutral periodic cell of 48 formula units, Al44Ca2Sn2N48, with a smooth cutoff centred at 570 eV (510 in HSE06). Structures were searched with the learned potential PET-MAD, and relaxed on the forces of r²SCAN+rVV10. The cations are in one fixed quasi-random arrangement. The cell's a and c are relaxed, and it keeps its hexagonal shape. Values in r²SCAN, PBEsol, LDA and HSE06 are each relaxed again in that functional, on its own lattice. Gaps are between the last filled and the first empty level on four k-points that include Γ, after a search for lower electronic states. Optical permittivities and Born charges are by perturbation theory, on k-points that our DFT code refines. The ions' harmonic response, the stiffness and the Berry phases are by finite differences on the k-point (¼, ¼, ¼), and in HSE06 on those four points.", "definitions": "Permittivities are relative and at fixed strain, stiffnesses are at fixed field, and piezoelectric constants are the proper ones. All are those of one domain, with no part from moving walls, hopping defects or a change of phase. Axis 3 is c, from a cation to the anion that it bonds along c, and the tensors are averaged about it. d33f = e33/C33 and e31f = e31 − e33·C13/C33 are a clamped film's, kt² = e33²/(e33² + ε₀·ε33·C33), and the sound speed is the longitudinal one at open circuit. The effective polar frequency is that at which one vibration with all the Born charges' strength would give the ions' part of the permittivity. The shifts are means along axis 3, for a field or a strain along it, and linearity is tested only there. Coordinations are Hoppe's effective ones.", "known_errors": ["Mean errors of r²SCAN+rVV10 against measurements at room temperature, with marks that were set beforehand: undoped wurtzites' stiffness, 5% on 15 values (mark 10%); undoped wurtzites' piezoelectric constants, 17% on 6 values (mark 20%); undoped wurtzites' static permittivity, 8% on 5 values (mark 15%); AlScN's stiffness, 5% on 14 values (mark 10%) and 8% on 6 changes with doping (mark 50%); AlScN's piezoelectric constants e, 10% on 11 values (mark 20%) and 22% on 2 changes with doping (mark 50%); AlScN's piezoelectric constants d, 13% on 7 values (mark 30%); d33 in wurtzite alloys other than AlScN, 57% on 4 values (mark 30%), which misses; their gain in d33, 37% on 6 changes with doping (mark 50%); AlN alloys' coupling, 36% on 7 values (mark 30%) and 65% on 2 changes with doping (mark 50%), which misses; AlN alloys' sound speed, 6% on 5 values (mark 7%) and 20% on 3 changes with doping (mark 50%); AlN alloys' static permittivity, 19% on 8 values (mark 20%); wurtzites' optical permittivity, 12% on 11 values (mark 10%) and 37% on 5 changes with doping (mark 50%), which misses.", "For AlN and its alloys alone, the sizes were off by these amounts: static permittivity −35 to +15% (9 values); constants e −13 to +24% (14 values); constants d −22 to +28% (9 values); coupling −4 to +94% (7 values); stiffness −16 to +14% (19 values); optical permittivity −6 to −3% (3 values).", "Most alloys' measured values are films' or resonators', and laboratories differ by up to about half, so that error may not all be the method's. Strained films, GaN's piezoelectric constants and hosts other than AlN, GaN and ZnO weren't checked against measurements.", "Against denser k-meshes, in three alloys, the semilocal permittivities, stiffnesses and e33 moved by 0.2% at most, and the shears' e by under 2%.", "In 8 polar cells VASP, along our DFT code's patterns of shifts, differed on average by 12.6% in the ions' part of ε33, 1.2% in e33 and 0.3% in C33.", "In 12 nitride alloys, the standard deviation between two or three quasi-random arrangements was 0 to 8% in e33, 1 to 12% in d33f and 0 to 5% in ε33."], "phases": {"wurtzite": {"static_permittivity_33": {"r²SCAN+rVV10": 9.72, "r²SCAN": 9.74, "PBEsol": 10.4, "LDA": 10.12, "HSE06": 9.66}, "static_permittivity_11": {"r²SCAN+rVV10": 8.12, "r²SCAN": 8.15, "PBEsol": 8.66, "LDA": 8.45, "HSE06": 8.05}, "optical_permittivity_33": {"r²SCAN+rVV10": 4.56, "r²SCAN": 4.54, "PBEsol": 4.97, "LDA": 4.87, "HSE06": 4.44}, "optical_permittivity_11": {"r²SCAN+rVV10": 4.37, "r²SCAN": 4.35, "PBEsol": 4.75, "LDA": 4.65, "HSE06": 4.27}, "e33_C_per_m2": {"r²SCAN+rVV10": 1.55, "r²SCAN": 1.5, "PBEsol": 1.61, "LDA": 1.68, "HSE06": 1.56}, "e31_C_per_m2": {"r²SCAN+rVV10": -0.61, "r²SCAN": -0.58, "PBEsol": -0.64, "LDA": -0.67, "HSE06": -0.61}, "e15_C_per_m2": {"r²SCAN+rVV10": -0.35, "r²SCAN": -0.33, "PBEsol": -0.37, "LDA": -0.39, "HSE06": -0.35}, "d33_pm_per_V": {"r²SCAN+rVV10": 6.1, "r²SCAN": 5.8, "PBEsol": 7.0, "LDA": 7.0, "HSE06": 6.2}, "d31_pm_per_V": {"r²SCAN+rVV10": -2.5, "r²SCAN": -2.4, "PBEsol": -2.9, "LDA": -2.9, "HSE06": -2.5}, "d15_pm_per_V": {"r²SCAN+rVV10": -3.2, "r²SCAN": -3.0, "PBEsol": -3.7, "LDA": -3.7, "HSE06": -3.2}, "d33f_pm_per_V": {"r²SCAN+rVV10": 4.47, "r²SCAN": 4.34, "PBEsol": 5.03, "LDA": 5.0, "HSE06": 4.52}, "e31f_C_per_m2": {"r²SCAN+rVV10": -1.1, "r²SCAN": -1.05, "PBEsol": -1.18, "LDA": -1.24, "HSE06": -1.11}, "thickness_coupling_kt2_percent": {"r²SCAN+rVV10": 7.5, "r²SCAN": 7.0, "PBEsol": 8.1, "LDA": 8.6, "HSE06": 7.6}, "C33_GPa": {"r²SCAN+rVV10": 347, "r²SCAN": 346, "PBEsol": 321, "LDA": 335, "HSE06": 345}, "C11_GPa": {"r²SCAN+rVV10": 372, "r²SCAN": 371, "PBEsol": 346, "LDA": 363, "HSE06": 372}, "C12_GPa": {"r²SCAN+rVV10": 136, "r²SCAN": 133, "PBEsol": 131, "LDA": 139, "HSE06": 136}, "C13_GPa": {"r²SCAN+rVV10": 110, "r²SCAN": 107, "PBEsol": 108, "LDA": 115, "HSE06": 111}, "C44_GPa": {"r²SCAN+rVV10": 110, "r²SCAN": 111, "PBEsol": 101, "LDA": 105, "HSE06": 111}, "sound_speed_along_c_km_per_s": {"r²SCAN+rVV10": 10.36, "r²SCAN": 10.35, "PBEsol": 10.03, "LDA": 10.16, "HSE06": 10.34}, "gap_eV": {"r²SCAN+rVV10": 3.52, "r²SCAN": 3.52, "PBEsol": 2.91, "LDA": 3.1, "HSE06": 4.41}, "lattice_constants_A": {"r²SCAN+rVV10": [3.147, 5.029], "r²SCAN": [3.151, 5.037], "PBEsol": [3.155, 5.038], "LDA": [3.13, 4.998], "HSE06": [3.148, 5.025]}, "what_explains_them_in_r²SCAN+rVV10": {"c_over_a": 1.598, "mean_u": 0.3824, "least_and_most_buckling_of_a_column_A": [0.4, 0.66], "volume_per_cation_site_A3": 21.57, "density_g_per_cm3": 3.492, "by_element": {"Al": {"coordination": 4.0, "bond_A": 1.896, "bader_charge_e": 2.5, "born_charge_11_33_e": [2.54, 2.69], "shift_against_N_pm_per_MV_per_cm": 0.22, "shift_against_N_pm_per_percent_of_strain": 0.89}, "Ca": {"coordination": 4.0, "bond_A": 2.223, "bader_charge_e": 1.42, "born_charge_11_33_e": [2.15, 2.2], "shift_against_N_pm_per_MV_per_cm": 0.2, "shift_against_N_pm_per_percent_of_strain": 2.45}, "Sn": {"coordination": 4.0, "bond_A": 2.043, "bader_charge_e": 2.04, "born_charge_11_33_e": [3.15, 3.48], "shift_against_N_pm_per_MV_per_cm": 0.31, "shift_against_N_pm_per_percent_of_strain": 1.71}, "N": {"coordination": 3.9, "bond_A": 1.902, "bader_charge_e": -2.43, "born_charge_11_33_e": [-2.55, -2.71]}}, "largest_shear_stress_that_the_held_shape_leaves_GPa": 0.3, "effective_polar_frequency_11_33_per_cm": [649, 587], "ions'_part_of_the_permittivity_33": {"linear": 5.16, "between fields of ±1 MV/cm": 5.16}, "with_the_ions_clamped": {"e33_C_per_m2": -0.44, "C33_GPa": 448}, "ions'_part_of_e33_C_per_m2": {"linear": 1.99, "between strains of ±0.5%": 1.99}}}}, "changes": {"from": "AlN, stress-free", "the wurtzite phase's static permittivity along c": {"r²SCAN+rVV10": 0.57, "r²SCAN": 0.57, "PBEsol": 0.61, "LDA": 0.59, "HSE06": 0.51, "methods_agree_on_the_sign": "yes"}, "the wurtzite phase's e33, in C/m²": {"r²SCAN+rVV10": 0.04, "r²SCAN": 0.04, "PBEsol": 0.02, "LDA": 0.04, "HSE06": 0.03, "methods_agree_on_the_sign": "yes"}, "the wurtzite phase's d33 with its plane clamped, in pm/V": {"r²SCAN+rVV10": 0.55, "r²SCAN": 0.53, "PBEsol": 0.55, "LDA": 0.57, "HSE06": 0.5, "methods_agree_on_the_sign": "yes"}, "the wurtzite phase's thickness coupling kt², in %": {"r²SCAN+rVV10": 0.7, "r²SCAN": 0.6, "PBEsol": 0.5, "LDA": 0.7, "HSE06": 0.5, "methods_agree_on_the_sign": "yes"}, "the wurtzite phase's C33, in GPa": {"r²SCAN+rVV10": -37, "r²SCAN": -38, "PBEsol": -33, "LDA": -36, "HSE06": -36, "methods_agree_on_the_sign": "yes"}}, "r²SCAN+rVV10_structure_of_the_wurtzite_phase": {"cell_A": [[9.441, 0.0, 0.0], [0.0, 10.901, 0.0], [0.0, 0.0, 10.058]], "fractional_positions": {"Al": "0.9987 0.0020 0.0002; 0.1652 0.2505 0.9985; 0.0006 0.1669 0.2492; 0.1611 0.4152 0.2456; 0.9977 0.9988 0.4992; 0.1631 0.2516 0.4992; 0.9997 0.1670 0.7486; 0.1608 0.4167 0.7539; 0.9984 0.5003 0.9993; 0.1642 0.7497 0.0003; 0.0039 0.6661 0.2517; 0.1619 0.9166 0.2473; 0.9926 0.4997 0.5034; 0.1588 0.7535 0.5009; 0.0006 0.6654 0.7498; 0.1624 0.9166 0.7572; 0.3322 0.0001 0.9968; 0.5010 0.2479 0.0058; 0.3305 0.1714 0.2463; 0.5013 0.4111 0.2408; 0.5026 0.2449 0.4947; 0.3327 0.1606 0.7544; 0.3318 0.5009 0.0069; 0.4985 0.7505 0.9938; 0.3279 0.6714 0.2473; 0.5018 0.9206 0.2469; 0.5047 0.7540 0.5061; 0.3275 0.6728 0.7528; 0.5003 0.9169 0.7564; 0.6685 0.0005 0.9992; 0.8330 0.2488 0.9979; 0.6694 0.1641 0.2494; 0.8381 0.4115 0.2506; 0.6713 0.9965 0.4993; 0.8332 0.2471 0.4999; 0.6659 0.1592 0.7464; 0.8366 0.4163 0.7504; 0.6690 0.4982 0.0008; 0.8369 0.7526 0.9944; 0.8369 0.9223 0.2514; 0.6781 0.4984 0.5050; 0.8379 0.7534 0.5058; 0.6721 0.6687 0.7507; 0.8360 0.9180 0.7503", "Ca": "0.3347 0.0044 0.4981; 0.5014 0.4098 0.7520", "Sn": "0.3308 0.5002 0.4944; 0.6674 0.6701 0.2509", "N": "0.9990 0.0036 0.1881; 0.1627 0.2517 0.1860; 0.9996 0.1656 0.4402; 0.1488 0.4152 0.4344; 0.0003 0.0017 0.6907; 0.1673 0.2507 0.6914; 0.9997 0.1672 0.9384; 0.1660 0.4180 0.9438; 0.9976 0.5015 0.1890; 0.1644 0.7492 0.1883; 0.9968 0.6630 0.4419; 0.1423 0.9064 0.4301; 0.9997 0.4989 0.6920; 0.1624 0.7535 0.6913; 0.9999 0.6656 0.9395; 0.1620 0.9152 0.9474; 0.3316 0.0014 0.1934; 0.5034 0.2447 0.1928; 0.3298 0.1978 0.4269; 0.5165 0.4152 0.4384; 0.3298 0.9938 0.7218; 0.4979 0.2191 0.6771; 0.3333 0.1696 0.9453; 0.4990 0.4170 0.9742; 0.3306 0.5019 0.2010; 0.4892 0.7545 0.1826; 0.3340 0.6815 0.4367; 0.5260 0.9041 0.4290; 0.3090 0.5130 0.6938; 0.5000 0.7492 0.6955; 0.3313 0.6668 0.9425; 0.5030 0.9164 0.9457; 0.6701 0.9997 0.1875; 0.8342 0.2485 0.1887; 0.6704 0.1627 0.4378; 0.8351 0.4125 0.4389; 0.6690 0.9935 0.6906; 0.8317 0.2491 0.6902; 0.6662 0.1665 0.9385; 0.8337 0.4154 0.9407; 0.6724 0.4918 0.1908; 0.8459 0.7572 0.1860; 0.6704 0.6653 0.4539; 0.8349 0.9157 0.4404; 0.6909 0.5114 0.6864; 0.8375 0.7534 0.6939; 0.6684 0.6667 0.9444; 0.8343 0.9181 0.9396"}}, "run_times": ["one phase's search with PET-MAD, and its r²SCAN+rVV10 relaxations in our DFT code, 2 runs (96 atoms): 216 to 231 s each on 8 vCPUs (Intel Xeon).", "r²SCAN+rVV10 relaxations and responses to fields and strains, for 1 phase, in our DFT code (96 atoms): 1,933 s on 16 vCPUs (Intel Xeon).", "the phases relaxed again in r²SCAN, in our DFT code, with steps from PET-MAD (96 atoms): 65 s on 8 vCPUs (Intel Xeon).", "r²SCAN relaxations and responses to fields and strains, for 1 phase, in our DFT code (96 atoms): 316 s on 16 vCPUs (AMD EPYC).", "the phases relaxed again in PBEsol, in our DFT code, with steps from PET-MAD (96 atoms): 56 s on 8 vCPUs (Intel Xeon).", "PBEsol relaxations and responses to fields and strains, for 1 phase, in our DFT code (96 atoms): 576 s on 16 vCPUs (Intel Xeon).", "the phases relaxed again in LDA, in our DFT code, with steps from PET-MAD (96 atoms): 59 s on 8 vCPUs (Intel Xeon).", "LDA relaxations and responses to fields and strains, for 1 phase, in our DFT code (96 atoms): 291 s on 16 vCPUs (AMD EPYC).", "HSE06 relaxations and responses to fields and strains, for 1 phase, in our DFT code (96 atoms): 4,832 s on 16 vCPUs (Intel Xeon)."]}